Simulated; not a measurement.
{"formula": "MnSb2F12", "space_group": "P-1", "property": "altermagnetism and spin splitting", "method": {"name": "r²SCAN+U+rVV10 (U = 1.7 eV on Mn)", "program": "dft", "known_error": "Its classing of a given order agreed with a second analysis for all 137 antiferromagnets in our tests, so it is as sure as the calculated order and structure."}, "notes": ["These values belong to the calculated collinear order, which may well not be the real one, and another order would have others.", "The values leave out spin–orbit coupling.", "The remaining notes are on the crystal's structure and ground state.", "In our tests on five chlorides and bromides, the gap in r²SCAN with a U was up to 1.5 eV too narrow. We have tested no fluoride, whose gap may be several eV too narrow.", "r²SCAN+U+rVV10 can choose the wrong magnetic order, or give one to a crystal that really has none."], "values": {"is_altermagnet": false, "largest_spin_moment_within_a_sphere_μB": 4.28}, "structure": {"cell": {"a": 4.988, "b": 5.497, "c": 8.547, "alpha": 74.42, "beta": 89.86, "gamma": 63.13}, "sites": [["Mn", "1a", 0, 0, 0], ["Sb", "2i", 0.2569, 0.5153, 0.7292], ["F", "2i", 0.0337, 0.2583, 0.4536], ["F", "2i", -0.0037, 0.7292, 0.8657], ["F", "2i", 0.0652, 0.2728, 0.7939], ["F", "2i", 0.4473, 0.7431, 0.7125], ["F", "2i", 0.4737, 0.7334, 0.0646], ["F", "2i", 0.4651, 0.7369, 0.3706]], "relaxed_in": "r²SCAN+U+rVV10 (U = 1.7 eV on Mn)", "starting_structure": "a measured one from the Crystallography Open Database"}, "ground_state": {"method": "r²SCAN+U+rVV10", "program": "dft", "energy_above_hull_meV_per_atom": 0, "magnetic_order": "antiferromagnetic"}, "notes_on_the_results": {"notes": ["In the calculated order, spins are parallel out to 4.99 Å, and opposed in all of the Mn–Mn pairs at 5.50 Å. The real crystal's pattern can be another.", "It isn't an altermagnet, since a translation takes one spin's atoms to the other's, which makes the two spins' bands the same at every k-point. None of the orders that were searched is one.", "The remaining notes are on the crystal's structure and ground state.", "Its volume ends 7% smaller than in the measured structure from which it began. The calculation leaves out thermal and zero-point expansion."]}}